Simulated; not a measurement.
{"formula": "Na2AgMgBr5", "space_group": "Cmc2_1", "property": "band gap", "method": {"name": "HSE06, without phonons or spin–orbit coupling, but for the values that name the coupling", "program": "dft", "known_error": "In our tests on 80 compounds of Cu or Ag, HSE06 missed the measured gap by 0.35 eV on average, and was usually too narrow."}, "caution": "The crystal's structure or ground state is in some doubt; see the notes after the results.", "structure": {"cell": {"a": 3.972, "b": 17.363, "c": 13.83}, "sites": [["Na", "4a", 0, 0.077, 0], ["Na", "4a", 0, 0.1241, 0.3386], ["Ag", "4a", 0, 0.441, 0.2082], ["Mg", "4a", 0, 0.2382, 0.6126], ["Br", "4a", 0, 0.0875, 0.5801], ["Br", "4a", 0, 0.2475, 0.9789], ["Br", "4a", 0, 0.2774, 0.2443], ["Br", "4a", 0, 0.3874, 0.6488], ["Br", "4a", 0, 0.4999, 0.3801]], "relaxed_in": "r²SCAN+rVV10", "starting_structure": "a calculated one from the Alexandria database"}, "values": {"band_gap_eV": 3.89, "gap_type": "direct", "valence_top_at": "Γ", "conduction_bottom_at": "Γ", "least_direct_gap_eV": 3.89, "band_gap_with_spin_orbit_eV": 3.87}, "ground_state": {"method": "r²SCAN+rVV10", "program": "dft", "energy_above_hull_meV_per_atom": 50, "band_gap_eV": 3.15, "magnetic_order": "none"}, "notes_on_the_results": {"notes": ["The gap with spin–orbit coupling is HSE06's, less the 0.02 eV that the coupling takes from the gap in r²SCAN on this structure.", "The remaining notes are on the crystal's structure and ground state.", "The crystal's relaxation moved far from the starting structure."]}, "run_times": {"this_property": ["HSE06 single point with band energies (18 atoms, 12 k-points, bands at 4 k-points): 27 s on 16 vCPUs (Intel Xeon).", "r²SCAN single point, 2 runs (18 atoms): 11 s (20 k-points) and 32 s (96 k-points) on 4 vCPUs (Intel Xeon).", "r²SCAN single point with band energies (18 atoms, 20 k-points, bands at 52 k-points): 18 s on 16 vCPUs (Intel Xeon).", "r²SCAN single point with band energies (18 atoms, 20 k-points, bands at 13 k-points): 36 s on 4 vCPUs (Intel Xeon).", "r²SCAN+SOC single point with band energies (18 atoms, 20 k-points, with a search for the band edges over many further k-points): 2.3 min on 16 vCPUs (Intel Xeon).", "Together these used 54 vCPU-minutes.", "Of these, the runs added for a study of the band edges with spin–orbit coupling (methods run: r²SCAN, r²SCAN+SOC) used 47 vCPU-minutes.", "A calculation may also rest on runs that weren't added for it."]}}